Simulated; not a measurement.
{"formula": "Hf2Al4C5", "space_group": "R-3m", "property": "plasma frequency and Fermi velocity", "method": {"name": "r²SCAN", "program": "The DFT code and BoltzTraP2 26.3.1", "known_error": "In our tests on 28 metals, its plasma frequencies missed the measured ones by 13% in the median and were mostly too high, most of all in the magnets Fe and FeSn, at 1.7 and 2.6 times the measured."}, "notes": ["BoltzTraP2 interpolated the bands from 484 irreducible k-points. The sums over the Fermi surface are at 300 K, without spin–orbit coupling. The plasma frequency is Drude's, unscreened. All electrons are taken to have one mean free path λ, which isn't calculated. Correlations that make electrons heavier are left out."], "values": {"plasma_frequency_eV": 2.32, "rms_fermi_velocity_1e5_m_per_s": 3.82, "resistivity_times_mean_free_path_1e-16_ohm_m2": 41.6, "lowest_plasma_frequency_eV": 1.05, "highest_plasma_frequency_eV": 2.74, "resistivity_times_mean_free_path_along_best_axis_1e-16_ohm_m2": 31.6, "resistivity_times_mean_free_path_along_worst_axis_1e-16_ohm_m2": 114}, "structure": {"cell": {"a": 3.32, "c": 40.822}, "sites": [["Hf", "6c", 0, 0, 0.366], ["Al", "6c", 0, 0, 0.0887], ["Al", "6c", 0, 0, 0.1892], ["C", "3a", 0, 0, 0], ["C", "6c", 0, 0, 0.136], ["C", "6c", 0, 0, 0.2671]], "relaxed_in": "r²SCAN", "starting_structure": "a calculated one from the Materials Project"}, "ground_state": {"method": "r²SCAN", "program": "dft", "energy_above_hull_meV_per_atom": 19, "magnetic_order": "none"}, "notes_on_the_results": {"notes": ["The plasma frequency is 2.74 eV in the ab plane and 1.05 along c, with a root mean square of 2.32. On their own k-mesh, these sums have 0.17 states per eV and atom at the Fermi level.", "The resistivity times λ is 31.6 × 10⁻¹⁶ Ω m² in the ab plane and 114 along c, with a harmonic mean of 41.6."]}, "run_times": {"this_property": ["r²SCAN single point with band energies (11 atoms, 361 k-points, bands at 72 k-points): 15 s on 4 vCPUs (AMD EPYC).", "r²SCAN single point with band energies, 4 runs (11 atoms, 361 k-points): from 8 s (bands at 165 k-points) to 14 s (bands at 484 k-points) on 16 vCPUs (AMD EPYC), summing to 42 s.", "BoltzTraP2, band interpolation and Boltzmann transport, 3 runs (11 atoms, 6 bands): from 4 s (72 irreducible k-points) to 7 s (484 irreducible k-points) on 4 vCPUs (AMD EPYC), summing to 17 s.", "Together these used 13 vCPU-minutes."]}}